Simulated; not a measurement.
{"formula": "Mg3TiIr2", "space_group": "Fd-3m", "property": "relaxed structure and formation energy", "method": {"name": "r²SCAN", "program": "dft", "known_error": "On alloys and other crystals with few anions or none in our tests, it missed measured formation enthalpies by 0.05 eV per atom and volumes by 1.5% on average. Its competing phases and elements may have used any of our builds. Put on one zero, their energies agreed within 0.13 meV per atom in nine of ten, but about one magnetic run in fifty ended in another state."}, "notes": ["A learned potential took the relaxation's first steps, and DFT finished it. No distortion of lower symmetry was looked for, except any that an order of spins or orbitals brings, so the crystal may be unstable against one.", "The values with spin–orbit coupling rest on a further run, with no atom moved. All the others leave it out.", "The hull is built from a list of measured and predicted phases of these elements, in the same method. Most of those were relaxed by a learned potential and then loosely by DFT, which in a few left the potential's cell as it was.", "In our tests the cohesive energies of 22 transition metals missed by 0.4 eV per atom on average, and a compound carries its elements' errors in proportion.", "The states at the Fermi level are averaged over about 0.1 eV.", "The formation energy is relative to hcp Mg, ω-Ti (lower in r²SCAN than its usual form) and fcc Ir.", "Our list of phases has no other structure of this formula, so none was compared."], "values": {"formation_energy_eV_per_atom": -0.586, "energy_above_hull_meV_per_atom": 0, "cohesive_energy_eV_per_atom": 4.6, "band_gap_eV": 0.0, "states_at_fermi_level_per_eV_per_atom": 0.4, "unenhanced_sommerfeld_coefficient_mJ_per_K2_per_mol_of_atoms": 0.95, "density_g_per_cm3": 7.99, "volume_Å3_per_atom": 17.49, "magnetic_order": "none", "formation_energy_with_spin_orbit_eV_per_atom": -0.577, "band_gap_with_spin_orbit_eV": 0.0, "states_at_fermi_level_with_spin_orbit_per_eV_per_atom": 0.38, "dimensions_of_bonding": 3, "is_polar": false, "nearest_neighbours_Å": {"Ti–Ir": 2.6, "Mg–Ir": 2.78}, "neighbours": {"Mg": "4 Ir (2 at 2.78 and 2 at 2.94 Å), 2 Ti at 2.97 Å and 8 Mg (4 at 3.09 and 4 at 3.34 Å)", "Ti": "6 Ir at 2.60 Å and 6 Mg at 2.97 Å [icosahedron]", "Ir": "3 Ti at 2.60 Å, 6 Mg (3 at 2.78 and 3 at 2.94 Å) and 3 Ir at 2.91 Å [icosahedron]"}, "lowest_mixture_of_other_formulas": [{"formula": "MgTiIr2", "space_group": "Fm-3m", "share_of_atoms": 0.508, "formation_energy_eV_per_atom": -0.861, "structure_is_from": "the Materials Project"}, {"formula": "Mg44Ir7", "space_group": "F-43m", "share_of_atoms": 0.432, "formation_energy_eV_per_atom": -0.228, "structure_is_from": "the Materials Project"}, {"formula": "Ti2Ir", "space_group": "I4/mmm", "share_of_atoms": 0.059, "formation_energy_eV_per_atom": -0.781, "structure_is_by_analogy": true}], "energy_above_that_mixture_meV_per_atom": -3}, "structure": {"origin_choice": 2, "cell": {"a": 11.886}, "sites": [["Mg", "48f", 0.4261, 0.125, 0.125], ["Ti", "16c", 0, 0, 0], ["Ir", "32e", 0.2117, 0.2117, 0.2117]], "relaxed_in": "r²SCAN", "before_relaxation": {"source": "a guess, made by putting other elements into another crystal's structure, and relaxing or resizing it with learned potentials", "space_group": "Fd-3m", "origin_choice": 2, "cell": {"a": 11.861}, "sites": [["Mg", "48f", 0.4297, 0.125, 0.125], ["Ti", "16c", 0, 0, 0], ["Ir", "32e", 0.2117, 0.2117, 0.2117]]}}, "notes_on_the_results": {"notes": ["The relaxed crystal is itself among the listed phases, one built by analogy with a form of Mg₃TiNi₂.", "No lower state came from starting with parallel or opposed spins."]}, "run_times": {"relaxation_and_ground_state": ["The learned potential PET-MAD, first guess at the structure, which DFT may not use (24 atoms): 7 s on 4 vCPUs (AMD EPYC).", "r²SCAN single point, 4 runs (24 atoms): from 16 s (108 k-points, light settings) to 31 s (6×6×6 k-mesh) on 4 vCPUs (Intel Xeon), summing to 1.7 min.", "r²SCAN single point, 6 runs (spin-polarised, light settings): from 9 s (24 atoms, 5×5×5 k-mesh) to 2.8 min (48 atoms, 54 k-points) on 16 vCPUs (Intel Xeon), summing to 4.9 min.", "r²SCAN relaxation (24 atoms, 5×5×5 k-mesh, 6 steps): 22 s on 16 vCPUs (Intel Xeon).", "r²SCAN single point with band energies (24 atoms, 5×5×5 k-mesh, bands at 29 k-points): 18 s on 16 vCPUs (Intel Xeon).", "r²SCAN single point with density of states (24 atoms, 4×4×4 k-mesh, 8×8×8 k-mesh for the density of states): 20 s on 16 vCPUs (Intel Xeon).", "r²SCAN+SOC single point with density of states (24 atoms, 4×4×4 k-mesh, 8×8×8 k-mesh for the density of states): 59 s on 16 vCPUs (Intel Xeon).", "Together these used 2.0 vCPU-hours."]}}